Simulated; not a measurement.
{"formula": "WCoSi", "space_group": "Pnma", "property": "magnetic moments under pressure", "method": {"name": "r²SCAN, from cells of slightly less and more volume with the shape and atoms relaxed, at 0 K", "program": "dft", "known_error": "In our tests of r²SCAN on three strongly magnetic metals, the net moment's fall with pressure was within 12% of the measured one in two of them, but three times too small in YFe₂, and in 29 crystals whose d ln m/d ln V was 1 or more, another meta-GGA found no magnetic order in half, and typically differed by a factor of two in the rest."}, "notes": ["The values leave out spin–orbit coupling.", "The remaining notes are on the crystal's structure and ground state.", "r²SCAN puts the magnetic metals Cr, Fe and Co too low in energy beside many of their compounds, so one that has been made can seem unstable, most of all where that element is among its competing phases."], "caution": "The crystal's structure or ground state is in some doubt; see the notes after the results.", "values": {"log_moment_slope_with_log_volume": 14.2, "hydrostatic_bulk_modulus_GPa": 271}, "structure": {"cell": {"a": 6.037, "b": 3.574, "c": 6.876}, "sites": [["W", "4c", 0.0242, 0.25, 0.1681], ["Co", "4c", 0.1471, 0.25, 0.5623], ["Si", "4c", 0.2794, 0.25, 0.876]], "relaxed_in": "r²SCAN", "starting_structure": "a calculated one from the Open Quantum Materials Database"}, "ground_state": {"method": "r²SCAN", "program": "dft", "energy_above_hull_meV_per_atom": 85, "magnetic_order": "antiferromagnetic", "kind_of_order_is_decided_in_this_method": false}, "notes_on_the_results": {"notes": ["With 2% less and more volume (steps of 0.02 in ln V), and the shape and atoms relaxed, in the same magnetic order, the pressure changes by +5.69 and −5.17 GPa, which is a bulk modulus of 271 GPa. Each 1% of volume changes a by 0.37%, b by 0.28% and c by 0.34%.", "The integral of the spin density's size, which is 0.16 μB per atom, changes by −29.85% when squeezed and by +26.93% when stretched, so d ln m/d ln V is 14.19.", "The remaining notes are on the crystal's structure and ground state.", "The crystal lies 85 meV per atom above another structure of this formula, one from our own calculations in space group Ama2.", "The magnetic order is undecided, since the lowest states are too close to rank with confidence. DFT often gives a metal weak moments that the real one lacks, so this one's may not be real."]}, "run_times": {"this_property": ["r²SCAN relaxation in a fixed cell, 7 runs (12 atoms, 588 k-points, spin-polarised): from 17 s (1 step) to 1.8 min (5 steps) on 16 vCPUs, summing to 5.7 min."]}}